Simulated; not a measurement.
{"formula": "Zr4PdGe", "space_group": "P4/mcc", "property": "magnetic ground state among collinear orders", "method": {"name": "r²SCAN", "program": "dft", "known_error": "On metals with no moment on V to Ni or in an f shell in our tests, it told rightly whether a magnet has a net moment or is an antiferromagnet in 4 of 7, gave moments to 7 of 18 that have no magnetic order, and made weak magnets' moments several times too large. Its competing phases and elements may have used any of our builds. Put on one zero, their energies agreed within 0.13 meV per atom in nine of ten, but about one magnetic run in fifty ended in another state."}, "notes": ["The moments are spins alone, and a site's is that within a sphere whose radius is about 0.4 of its atom's shortest bond."], "caution": "Some of these results are doubtful; see the notes after them.", "values": {"magnetic_order": "antiferromagnetic", "kind_of_order_is_decided_in_this_method": false, "net_moment_μB_per_formula_unit": 0.0, "site_moments_μB": {"Zr": [0.12, -0.12]}, "list_of_orders": [{"order": "the ground state's order", "energy_meV_per_magnetic_atom": -3.5}, {"order": "parallel spins", "energy_meV_per_magnetic_atom": 0}, {"order": "no moments", "energy_meV_per_magnetic_atom": 2.4}]}, "structure": {"cell": {"a": 6.68, "c": 5.428}, "sites": [["Zr", "8m", 0.1576, 0.3439, 0], ["Pd", "2a", 0, 0, 0.25], ["Ge", "2c", 0.5, 0.5, 0.25]], "relaxed_in": "r²SCAN", "starting_structure": "a calculated one from the Alexandria database"}, "ground_state": {"method": "r²SCAN", "program": "dft", "energy_above_hull_meV_per_atom": 37}, "notes_on_the_results": {"notes": ["By their coarse meshes of k-points, the list's energies can be several meV off.", "The magnetic order is undecided, since the lowest states are too close to rank with confidence. One of them has a net moment of 0.7 μB per formula unit, and the values are for another. Spins are opposed in all of the Zr–Zr pairs at 2.96 Å and in none at 3.23 Å. DFT often gives a metal weak moments that the real one lacks, so this one's may not be real.", "This is the lowest state found from eight collinear starts. The list's distances and energies, per Zr, are from rougher runs with fewer k-points, on the structure relaxed from parallel spins. With the full k-points, and relaxed only where that promised a gain, this state lies 3.3 meV per Zr below parallel spins. Relaxing this order promised next to no gain, so its structure is the one to which the parallel start relaxed."]}}